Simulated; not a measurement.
{"formula": "GdN", "space_group": "Fm-3m", "property": "relaxed structure and ground state", "method": {"name": "revPBE+D3", "program": "dft", "in_general": "The crystal is relaxed with density functional theory in a plane-wave PAW code, using revPBE+D3, with spin. That is revPBE, a GGA functional, with the D3(BJ) correction for dispersion forces. DFT starts from a learned potential's guess (PET-MAD or PET-OMat) where that lies near the starting structure, and from the starting structure too where the guess goes far. A few collinear magnetic orders are tried wherever a moment survives, and the relaxation keeps the starting symmetry unless such an order lowers it. All this is at 0 K, for perfectly ordered crystals, without zero-point energy, spin–orbit coupling or a Hubbard U."}, "structure": {"cell": {"a": 4.926}, "sites": [["Gd", "4a", 0, 0, 0], ["N", "4b", 0.5, 0.5, 0.5]], "relaxed_in": "revPBE+D3", "starting_structure": "a measured one from the Crystallography Open Database", "before_relaxation": {"space_group": "Fm-3m", "cell": {"a": 4.999}, "sites": [["Gd", "4a", 0, 0, 0], ["N", "4b", 0.5, 0.5, 0.5]]}}, "values": {"volume_Å3_per_atom": 14.94, "density_g_per_cm3": 9.52, "formation_energy_eV_per_atom": -1.712, "band_gap_eV": 0.0, "magnetic_order": "ferromagnetic", "net_spin_moment_μB_per_formula_unit": 7.0, "largest_atomic_spin_moment_μB": 6.86}, "measured": ["Measured at an unlisted temperature: a = 4.999 Å (Wyckoff, Crystal Structures, volume 1, 1963; COD 9008638). The relaxed volume is 4.3% smaller."], "notes_on_the_results": {"notes": ["Relaxed GdN: space group Fm-3m, 2 atoms in the primitive cell, 14.94 Å³ per atom, 9.52 g/cm³", "Neighbours: Gd has 6 N at 2.46 Å and 12 Gd at 3.48 Å [GdN₆ octahedron]. N has 6 Gd at 2.46 Å.", "Formation energy: −1.712 eV per atom, from hcp Gd (space group P6_3/mmc, antiferromagnetic in revPBE+D3, unlike the real metal) and N₂ molecules.", "Magnetism: ferromagnetic, with a net moment of 7.00 μB per formula unit (μ₀M = 2.731 T). The pairs that N bridges at over 140° are Gd–N–Gd at 4.93 Å (180°). The moments within atomic spheres, whose radii are about 0.4 of each atom's shortest bond and so grow with it, are Gd 6.86, N −0.10 μB.", "This is the lowest state found from six collinear starts. On the structure relaxed from parallel spins, rougher runs with fewer k-points give the states these energies in meV per Gd, by the share of Gd–Gd pairs that are opposed: parallel, 0; 1/3 at 3.48 Å and 1/3 at 4.93 Å, +5.9; 2/3 at 3.48 Å and none at 4.93 Å, +7.2; 7/12 at 3.48 Å and half at 4.93 Å, +10.0; half at 3.48 Å and all at 4.93 Å, +11.4. With each relaxed and with the full k-points, the best other state of short period lies 6.5 meV per Gd higher. An order that turns over less often, as with two layers up and two down, or unevenly, as with one spin in four, lies closer to parallel spins, at +5.7 meV per Gd with the full k-points, but isn't counted as the best other state. The list leaves out further states, from +10.3 up.", "Band gap (revPBE+D3): none, as the valence and conduction bands overlap, by at least 0.53 eV. The density of states at the Fermi level, averaged over about 0.1 eV, is 0.04 per eV per atom. Its spin polarisation is 98%, in favour of the majority spin. It is a half-metal: the minority spin has a gap of 1.04 eV, with the Fermi level 0.92 eV above the gap's lower edge."]}, "run_times": {"this_calculation": ["revPBE+D3 single point, 7 runs (spin-polarised): from 1 s (2 atoms, 7×7×7 k-mesh) to 17 s (8 atoms, 432 k-points, light settings) on 4 vCPUs (AMD EPYC), summing to 40 s.", "revPBE+D3 single point (8 atoms, 2,048 k-points, spin-polarised): 15 s on 16 vCPUs (AMD EPYC).", "revPBE+D3 relaxation, 3 runs (2 atoms, spin-polarised, 4 steps): from 7 s (14×14×14 k-mesh) to 13 s (8,192 k-points) on 4 vCPUs (AMD EPYC), summing to 31 s.", "revPBE+D3 relaxation, 2 runs (spin-polarised, 5 steps): 1.9 min (8 atoms, 2,048 k-points) and 2.2 min (4 atoms, 4,096 k-points) on 16 vCPUs.", "revPBE+D3 single point with band energies, 5 runs (2 atoms, 8,192 k-points, spin-polarised): from 6 s (bands at 11 k-points) to 10 s (bands at 693 k-points) on 4 vCPUs (AMD EPYC), summing to 39 s.", "s-dftd3, D3 dispersion energies at several volumes (2 atoms): 1 s on 4 vCPUs (Intel Xeon).", "Together these used 78 vCPU-minutes."]}}